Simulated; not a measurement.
{"formula": "Sr2P4O12·6H2O", "space_group": "P-1", "property": "band gap", "method": {"name": "HSE06, without phonons or spin–orbit coupling, but for the values that name the coupling", "program": "dft"}, "notes": ["Coordinates of k are in the reciprocal axes of the conventional cell.", "The remaining notes are on the crystal's structure and ground state.", "A real form can lie above another if it is made at high pressure or temperature. DFT can also misrank two forms, as r²SCAN puts rutile above anatase, and hcp Co above bcc."], "caution": "The crystal's structure or ground state is in some doubt; see the notes after the results.", "structure": {"cell": {"a": 6.619, "b": 7.335, "c": 8.575, "alpha": 102.09, "beta": 109.91, "gamma": 95.34}, "sites": [["Sr", "2i", 0.096, 0.254, 0.1912], ["H", "2i", 0.2308, 0.5107, 0.7409], ["H", "2i", 0.2518, 0.4664, 0.913], ["H", "2i", 0.3411, 0.3264, 0.5716], ["H", "2i", 0.2824, 0.1441, 0.8973], ["H", "2i", 0.3432, 0.5317, 0.5556], ["H", "2i", 0.4772, 0.2958, 0.0415], ["P", "2i", 0.2593, 0.8037, 0.2608], ["P", "2i", 0.3435, 0.9077, 0.6263], ["O", "2i", 0.1393, 0.8974, 0.1274], ["O", "2i", 0.195, 0.9169, 0.7227], ["O", "2i", 0.2018, 0.8875, 0.4274], ["O", "2i", 0.2426, 0.5713, 0.8577], ["O", "2i", 0.2442, 0.4127, 0.5332], ["O", "2i", 0.2354, 0.5951, 0.2239], ["O", "2i", 0.3177, 0.2591, 0.9897], ["O", "2i", 0.4813, 0.1193, 0.6759], ["O", "2i", 0.4946, 0.7677, 0.6383]], "relaxed_in": "r²SCAN", "starting_structure": "a measured one from the Crystallography Open Database"}, "values": {"band_gap_eV": 7.39, "gap_type": "indirect", "valence_top_at": "zone-boundary point k = (0.5, −0.5, 0)", "conduction_bottom_at": "Γ", "least_direct_gap_eV": 7.46, "least_direct_gap_at": "Γ", "band_gap_with_spin_orbit_eV": 7.39}, "ground_state": {"method": "r²SCAN", "program": "dft", "energy_above_hull_meV_per_atom": 25, "band_gap_eV": 6.18, "magnetic_order": "none"}, "notes_on_the_results": {"notes": ["Spin–orbit coupling doesn't change the gap in r²SCAN on this structure, and so is taken not to change HSE06's.", "The remaining notes are on the crystal's structure and ground state.", "The crystal lies 25 meV per atom above another structure of this formula, one built by analogy with a form of CaH₆P₂O₉, in space group P-1 too but with its atoms arranged differently."], "on_the_method": {"known_error": "In our tests on 19 crystals other than halides to which it gave over 6 eV, HSE06 missed the measured gap, mostly an edge of absorption, by 0.65 eV on average, and was usually too narrow."}}, "run_times": {"this_property": ["HSE06 single point with band energies (36 atoms, 18 k-points, bands at 6 k-points): 27 s on 16 vCPUs (AMD EPYC).", "r²SCAN+SOC single point with band energies (36 atoms, 36 k-points, with a search for the band edges over many further k-points): 37 s on 16 vCPUs (AMD EPYC).", "Together these used 17 vCPU-minutes.", "Of these, the runs added for a study of the band edges with spin–orbit coupling (methods run: r²SCAN+SOC) used 9.9 vCPU-minutes.", "A calculation may also rest on runs that weren't added for it."]}}